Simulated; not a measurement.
{"formula": "Cu3O2", "space_group": "R-3m", "property": "magnetic moments under pressure", "method": {"name": "r²SCAN, from cells of slightly less and more volume with the shape and atoms relaxed, at 0 K", "program": "dft", "known_error": "In our tests of r²SCAN on three strongly magnetic metals, the net moment's fall with pressure was within 12% of the measured one in two of them, but three times too small in YFe₂, and in 29 crystals whose d ln m/d ln V was 1 or more, another meta-GGA found no magnetic order in half, and typically differed by a factor of two in the rest."}, "notes": ["The remaining notes are on the crystal's structure and ground state.", "r²SCAN binds monovalent Cu in oxides too weakly against divalent Cu and the metal, by about 0.1 eV for each Cu atom in our test against measurement. So it makes Cu₂O unstable against CuO and Cu, though the real one is stable.", "Without a U, r²SCAN can turn an insulating oxide or halide with moments into a metal."], "caution": "The crystal's structure or ground state is in some doubt; see the notes after the results.", "structure": {"cell": {"a": 5.843, "c": 6.37}, "sites": [["Cu", "9d", 0.5, 0, 0.5], ["O", "6c", 0, 0, 0.2688]], "relaxed_in": "r²SCAN", "starting_structure": "a calculated one from the Alexandria database"}, "values": {"log_moment_slope_with_log_volume": 0.34, "hydrostatic_bulk_modulus_GPa": 54.8}, "ground_state": {"method": "r²SCAN", "program": "dft", "energy_above_hull_meV_per_atom": 129, "magnetic_order": "ferromagnetic"}, "notes_on_the_results": {"notes": ["With 2% less and more volume (steps of 0.02 in ln V), and the shape and atoms relaxed, in the same magnetic order, the pressure changes by +1.16 and −1.03 GPa, which is a bulk modulus of 54.8 GPa. Each 1% of volume changes a by 0.24% and c by 0.52%.", "The integral of the spin density's size, which is 0.21 μB per atom, changes by −0.64% when squeezed and by +0.72% when stretched, so d ln m/d ln V is 0.34. The net moment changes by −0.007 and +0.008 μB per formula unit.", "The remaining notes are on the crystal's structure and ground state.", "DFT often gives a metal weak moments that the real one lacks, so this one's may not be real."]}, "run_times": {"this_property": ["r²SCAN relaxation in a fixed cell, 7 runs (5 atoms, 1,458 k-points, spin-polarised): from 9 s (1 step) to 18 s (3 steps) on 16 vCPUs (AMD EPYC), summing to 83 s."]}}